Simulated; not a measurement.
{"formula": "AuGa", "space_group": "Pnma", "property": "surface energy and work function", "of": {"face": "(0 0 1)", "termination": "Ga, with Au at 0.71 Å beneath it as cut"}, "method": {"name": "r²SCAN on a slab", "program": "dft"}, "notes": ["The cut breaks 17.9 Au–Ga (2.61 to 2.68 Å), 8.9 Au–Au (3.01 Å) and 8.9 Ga–Ga (3.01 Å) bonds per nm², for the two new faces together.", "The slab is bare and stoichiometric. A learned potential (PET-OMat) chose its cut and starting positions, from which r²SCAN relaxed it.", "The values leave out spin–orbit coupling."], "caution": "Some of these results are doubtful; see the notes after them.", "values": {"surface_energy_J_per_m2": null, "work_function_eV": null}, "structure": {"cell": {"a": 6.117, "b": 3.659, "c": 6.343}, "sites": [["Au", "4c", 0.0047, 0.25, 0.1883], ["Ga", "4c", 0.1788, 0.25, 0.5761]], "relaxed_in": "r²SCAN", "starting_structure": "a measured one from the Crystallography Open Database", "slab": {"atoms": 48, "thickness_A": 19.0, "surface_cell": {"a": 6.12, "b": 7.32, "gamma": 90.0}}}, "ground_state": {"method": "r²SCAN", "program": "dft", "energy_above_hull_meV_per_atom": 0, "magnetic_order": "none"}, "notes_on_the_results": {"notes": ["More than 3.5 Å below the face, neighbouring atoms move 1.2 Å against each other as the slab relaxes, so it may no longer be a piece of this crystal. So its figures are unreliable, and none is given as a value.", "The remaining notes are on the crystal's structure and ground state.", "Its cell's b ends 7% longer than in the measured structure from which it began, which is beyond the usual error."], "on_the_method": {"known_error": "None applies, since it gives no value."}}, "run_times": {"this_property": ["The learned potential PET-OMat, first guess at the structure, which DFT may not use (8 atoms): 11 s on 4 vCPUs (AMD EPYC).", "The learned potential PET-OMat, screening and relaxations of candidate slabs, 3 runs (at most 112 atoms): from 33 s (1 face) to 4.1 min (14 faces) on 16 vCPUs, summing to 5.6 min.", "r²SCAN relaxation in a fixed cell, 3 runs (cell with vacuum): from 54 s (32 atoms, 30 k-points, 5 steps) to 7.3 min (48 atoms, 30 k-points, 11 steps) on 16 vCPUs (AMD EPYC), summing to 9.4 min.", "r²SCAN single point, 6 runs: from 14 s (8 atoms, 1,485 k-points) to 4.6 min (48 atoms, 72 k-points, cell with vacuum) on 16 vCPUs (AMD EPYC), summing to 7.8 min.", "Together these used 6.1 vCPU-hours.", "These runs were for 3 cuts of its faces together."]}}